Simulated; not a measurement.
{"formula": "Rb2PbCl4", "space_group": "Pbam", "property": "orbital make-up of the electronic states", "method": {"name": "r²SCAN+rVV10, with Löwdin's projections of the states", "program": "our DFT code", "known_error": "In our tests on 61 crystals, our DFT code and VASP agreed within 0.05 eV on a centre and 1 point on a share nine times in ten, but another choice of orbitals often changes a share by 10 to 60% of itself, and typically moves a centre by 0.1 eV, or by 0.3 for an early metal's d and 0.7 for a metal's p."}, "notes": ["Our DFT code projects the states on free atoms' orbitals, made orthogonal by Löwdin's method, and our own script averages over energy, so counts and shares are approximate.", "A shell's centre is the mean energy of the middle 80% of its filled states, over all its element's atoms, and its marks are the means around their 10% and 90% points. Its count includes its share of the bonds, so a formally empty shell has one too.", "Energies are from the valence-band top, and states are counted down to −17 eV. A shell may have gaps between its marks, so its centre is a mean and needn't be a level. Weight in a distant band can pull a mark far out, and the centre too.", "The shares of the highest filled and the lowest empty state are means over any states that are degenerate with them. Those within 0.3 eV can differ, since a flatter band nearby can outweigh that state.", "The rest of the states lies in shells that aren't named, such as most elements' outer s, or in no orbital, as between the atoms. Most metals' empty p shells aren't projected on, so their neighbours' counts and shares take in part of that weight.", "These states are calculated without spin–orbit coupling, which would split Pb 6p and Rb 4p.", "The remaining notes are on the crystal's structure and ground state.", "Without spin–orbit coupling, the gap in r²SCAN+rVV10 of a halide of Tl or Pb is typically about 10% too narrow.", "With spin–orbit coupling a gap in r²SCAN+rVV10 is usually too narrow, so it needn't be nearer the real one than the gap without."], "values": {"filled_shells": {"Rb 4p": {"electrons_per_atom": 6.0, "centre_eV": -9.12, "lower_mark_eV": -9.2, "upper_mark_eV": -9.0}, "Pb 6s": {"electrons_per_atom": 2.0, "centre_eV": -5.94, "lower_mark_eV": -7.4, "upper_mark_eV": -0.3}, "Pb 6p": {"electrons_per_atom": 1.2, "centre_eV": null, "lower_mark_eV": null, "upper_mark_eV": -2.2}, "Cl 3p": {"electrons_per_atom": 5.6, "centre_eV": -1.66, "lower_mark_eV": -2.6, "upper_mark_eV": -1.0}}, "shares_within_0.3_eV_of_the_valence_band_top_percent": {"Cl 3p": 79, "Pb 6s": 19, "the rest": 1}, "shares_within_0.3_eV_of_the_conduction_band_bottom_percent": {"Pb 6p": 78, "Cl 3p": 7, "the rest": 15}, "shares_of_the_highest_filled_state_percent": {"Cl 3p": 80, "Pb 6s": 19, "the rest": 1}, "shares_of_the_lowest_empty_state_percent": {"Pb 6p": 75, "Cl 3p": 6, "the rest": 19}}, "structure": {"cell": {"a": 8.088, "b": 12.731, "c": 4.514}, "sites": [["Rb", "4g", 0.0803, 0.3191, 0], ["Pb", "2b", 0, 0, 0.5], ["Cl", "4g", 0.2207, 0.0525, 0], ["Cl", "4h", 0.1393, 0.7951, 0.5]], "relaxed_in": "r²SCAN+rVV10", "starting_structure": "a calculated one from the Alexandria database"}, "ground_state": {"method": "r²SCAN+rVV10", "program": "our DFT code", "energy_above_hull_meV_per_atom": 18, "magnetic_order": "none"}, "notes_on_the_results": {"notes": ["Part of Pb 6p lies far down, among the s bands, which pull its lower mark down to −14.0 eV, and can pull its centre too, which comes out at −4.10 eV, so neither is given as a value.", "The highest energy at which Rb 4p holds most of the states is −8.98 eV, and the next band begins 2.00 eV above that."]}, "run_times": {"this_property": ["Our DFT code, r²SCAN+rVV10 single point with density of states (14 atoms, 54 k-points, 420-point k-mesh for the density of states): 45 s on 16 vCPUs (Intel Xeon)."]}}